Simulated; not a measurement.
{"formula": "Ca2Au6Ge3", "space_group": "P-62m", "property": "relaxed structure and formation energy", "method": {"name": "r²SCAN", "program": "our DFT code", "known_error": "On alloys and other crystals with few anions or none in our tests, it missed measured formation enthalpies by 0.05 eV per atom and volumes by 1.5% on average. Its competing phases and elements may have used any of our builds. Put on one zero, their energies agreed within 0.13 meV per atom in nine of ten, but about one magnetic run in fifty ended in another state."}, "notes": ["A learned potential took the relaxation's first steps, and DFT finished it. No distortion of lower symmetry was looked for, except any that an order of spins or orbitals brings, so the crystal may be unstable against one.", "The values with spin–orbit coupling rest on a further run, with no atom moved. All the others leave it out. In our tests on six compounds, our DFT code and VASP differed by 0.01 eV per atom on average in the coupling's effect on the formation energy.", "The hull is built from a list of measured and predicted phases of these elements, in the same method. Most of those were relaxed by a learned potential and then loosely by DFT, which in a few left the potential's cell as it was.", "In our tests the cohesive energies of 22 transition metals missed by 0.4 eV per atom on average, and a compound carries its elements' errors in proportion.", "The states at the Fermi level are averaged over about 0.1 eV.", "A label such as Au1 counts that element's sites, in the structure's order.", "The formation energy is relative to fcc Ca, fcc Au and diamond Ge.", "Our list of phases has no other structure of this formula, so none was compared."], "structure": {"cell": {"a": 7.697, "c": 4.44}, "sites": [["Ca", "2c", "1/3", "2/3", 0], ["Au", "3f", 0.2122, 0, 0], ["Au", "3g", 0.6867, 0, 0.5], ["Ge", "3g", 0.3643, 0, 0.5]], "relaxed_in": "r²SCAN", "before_relaxation": {"source": "a calculated one from the Alexandria database", "space_group": "P-62m", "cell": {"a": 7.755, "c": 4.546}, "sites": [["Ca", "2c", "1/3", "2/3", 0], ["Au", "3f", 0.2152, 0, 0], ["Au", "3g", 0.6864, 0, 0.5], ["Ge", "3g", 0.363, 0, 0.5]]}}, "values": {"formation_energy_eV_per_atom": -0.446, "energy_above_hull_meV_per_atom": 26, "cohesive_energy_eV_per_atom": 3.75, "band_gap_eV": 0.0, "states_at_fermi_level_per_eV_per_atom": 0.4, "unenhanced_sommerfeld_coefficient_mJ_per_K2_per_mol_of_atoms": 0.93, "density_g_per_cm3": 10.79, "volume_Å3_per_atom": 20.71, "magnetic_order": "none", "formation_energy_with_spin_orbit_eV_per_atom": -0.457, "band_gap_with_spin_orbit_eV": 0.0, "states_at_fermi_level_with_spin_orbit_per_eV_per_atom": 0.4, "dimensions_of_bonding": 3, "is_polar": false, "nearest_neighbours_Å": {"Au–Ge": 2.48, "Ca–Au": 3.14}, "neighbours": {"Ca": "9 Au (3 at 3.14 and 6 at 3.45 Å) and 6 Ge at 3.31 Å", "Au1": "2 Ge at 2.51 Å (124° apart), 6 Au (2 at 2.83 and 4 at 3.08 Å) and 2 Ca at 3.14 Å", "Au2": "3 Ge (1 at 2.48 and 2 at 2.63 Å), 4 Au at 3.08 Å and 4 Ca at 3.45 Å", "Ge": "5 Au (1 at 2.48, 2 at 2.51 and 2 at 2.63 Å) and 4 Ca at 3.31 Å"}, "lowest_mixture_of_other_formulas": [{"formula": "Ca3Au9Ge2", "space_group": "Pnnm", "share_of_atoms": 0.849, "formation_energy_eV_per_atom": -0.557, "structure_is_from": "the Materials Project"}, {"formula": "Ge", "share_of_atoms": 0.151}], "energy_above_that_mixture_meV_per_atom": 26}, "repeats": [{"of": "relaxation and ground state", "report": ["VASP relaxed Ca₂Au₆Ge₃ again in r²SCAN, from our DFT code's structure but with its own starting spins, with VASP's own PAW files and energies of the elements. Our DFT code's values are in brackets.", "It has space group P-62m, with a = 7.688 Å (7.697 Å), c = 4.455 Å (4.440 Å), and no atom shifted by more than 0.005 Å within the cell.", "Formation energy: −0.446 eV per atom (−0.446).", "Volume: 20.73 Å³ per atom (20.71).", "Gap: 0.00 eV (0.00)."], "run_times": {"this_calculation": ["The learned potential PET-OMat, finite-difference Hessian to precondition DFT's relaxation, 2 runs (11 atoms): 11 s each on 4 vCPUs (AMD EPYC)."]}}], "notes_on_the_results": {"notes": ["The relaxed crystal is itself among the listed phases, one from Alexandria.", "No lower state came from starting with parallel spins."]}, "run_times": {"relaxation_and_ground_state": ["The learned potential PET-MAD, first guess at the structure, which DFT may not use (11 atoms): 17 s on 4 vCPUs (Intel Xeon).", "Our DFT code, r²SCAN single point, 4 runs (11 atoms): from 13 s (200 k-points, light settings) to 40 s (200 k-points, spin-polarised, light settings) on 4 vCPUs (Intel Xeon), summing to 1.7 min.", "Our DFT code, r²SCAN single point (11 atoms, 200 k-points, spin-polarised, light settings): 3 s on one H100 GPU.", "Our DFT code, r²SCAN relaxation (11 atoms, 225 k-points, 5 steps): 37 s on 4 vCPUs (Intel Xeon 6975P-C).", "Our DFT code, r²SCAN relaxation (11 atoms, 539 k-points, 4 steps): 4 s on one H100 GPU.", "Our DFT code, r²SCAN single point with band energies (11 atoms, 225 k-points, bands at 116 k-points): 68 s on 4 vCPUs (Intel Xeon 6975P-C).", "Our DFT code, r²SCAN single point with density of states (11 atoms, 112 k-points, 896-point k-mesh for the density of states): 33 s on 4 vCPUs (Intel Xeon 6975P-C).", "Our DFT code, r²SCAN+SOC single point with density of states (11 atoms, 112 k-points, 896-point k-mesh for the density of states): 6.8 min on 4 vCPUs (Intel Xeon Platinum 8259CL).", "Together these used 44 vCPU-minutes and 6 s of an H100."]}}